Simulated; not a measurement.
{"formula": "Ba2ZrTcO6", "space_group": "Fm-3m", "property": "magnetocrystalline anisotropy and orbital moments", "method": {"name": "r²SCAN with spin–orbit coupling, in the projected form, by second variation", "program": "dft", "known_error": "On insulators with first-row d³ or high-spin d⁵ ions in our tests, it missed the measured anisotropy by up to 0.35 meV per magnetic atom. On eight of those in the DFT code, second variation missed by up to 0.13 meV, which was half of that crystal's measured value, and gave the wrong sign for one with a tiny anisotropy. r²SCAN has no unique form for spins that can tilt. On 60 random magnets with small cells, in the DFT code but with older PAW data and coarser k-meshes, the spin–orbit part in its multicollinear form, which we trust less, differed from the projected form's by a median of 21%, and had the other sign for 6. In the projected form, second variation came within 10% of self-consistent runs for 56 of the 58 of those that had both."}, "notes": ["These values belong to the calculated collinear order, which may well not be the real one, and another order would have others.", "With 4d and 5d ions we have set three insulators against measurements, whose sizes are uncertain by a factor of two or three. For SrRu₂O₆ and NaOsO₃ r²SCAN gave the measured easy axis, but a smaller size, by up to about five times, or fifteen with canting left out. For (NH₄)₂ReF₆, with rubidium standing in for its ammonium, it gave about twice the size that a powder's susceptibility suggests, and the other sign.", "The anisotropy is for 0 K, and includes the dipolar energy. We haven't tested the orbital moments against measurements.", "The remaining notes are on the crystal's structure and ground state.", "r²SCAN can choose the wrong magnetic order, or give one to a crystal that really has none."], "caution": "Some of these results are doubtful; see the notes after them.", "structure": {"cell": {"a": 8.237}, "sites": [["Ba", "8c", 0.25, 0.25, 0.25], ["Zr", "4a", 0, 0, 0], ["Tc", "4b", 0.5, 0.5, 0.5], ["O", "24e", 0.2545, 0, 0]], "relaxed_in": "r²SCAN", "starting_structure": "a calculated one from the Alexandria database"}, "values": {"anisotropy_constant_MJ_per_m3": 0.11, "anisotropy_energy_meV_per_magnetic_atom": 0.099, "easy_axis": "c", "direction_is_clear_of_the_known_error": false, "orbital_moments_μB": {"spins along c": {"Tc": -0.041, "O": 0.002}, "spins along a": {"Tc": -0.039, "O": 0.002}}}, "ground_state": {"method": "r²SCAN", "program": "dft", "energy_above_hull_meV_per_atom": 0, "magnetic_order": "antiferromagnetic"}, "notes_on_the_results": {"notes": ["In the calculated order, spins are opposed in 2/3 of the Tc–Tc pairs at 5.82 Å and in none at 8.24 Å. The real crystal's pattern can be another.", "Spin–orbit coupling is added to the collinear state by second variation. In r²SCAN the spin moments within atomic spheres are Tc ±1.65, O ±0.06 μB. Without spin–orbit coupling, and on a rough k-mesh, the gap is about 1.0 eV.", "The easy axis comes out as c. Spins at right angles to it, along a, cost 0.099 meV per magnetic atom more, so K = 0.113 MJ/m³. In our tests on insulators semilocal functionals have missed by as much as this K, so which direction is easiest is in some doubt. The order has less symmetry than the crystal, and this is for the domain whose spins are reversed by the shortest step along [011] and kept by that along [110].", "In meV per magnetic atom, the energy along a less that along c is made of +0.110 from spin–orbit coupling in second variation and −0.011 from the dipolar fields between the atoms (without a sample's shape). Half the change in each element's spin–orbit energy is Ba −0.007, Zr +0.001, Tc +0.117, O +0.001. That splits what two elements cause together equally between them, and would add up to the first part if second order were exact.", "Orbital moments are means over a site's atoms, projected on orthogonalised (Löwdin) atomic orbitals, in second variation, and positive where parallel to the atom's spin.", "The dipolar part is summed over the spin density of the run without spin–orbit coupling. It leaves out each atom's field on itself, taking an atom to be all the points that lie nearest to it. With touching spheres as the atoms, it would be −0.012 meV per magnetic atom, in place of −0.011.", "In its projected form, r²SCAN sees the spin density only along the direction that is being tested, so a tilt of the spins away from that direction has no exchange field.", "The finest k-mesh has 512 points, with a smearing of 0.05 eV. The directions are compared by their free energies at that smearing. The PAW data and the cutoff, of 594 eV, are the defaults of the DFT code.", "The remaining notes are on the crystal's structure and ground state.", "Without a U, the gap in r²SCAN of a compound with moments on an open d shell can be several times too narrow."]}, "run_times": {"this_property": ["r²SCAN single point (20 atoms, 64 k-points, spin-polarised): 53 s on 4 vCPUs (Intel Xeon).", "NumPy and SciPy, dipolar sum over the spin density: 46 s on 4 vCPUs (Intel Xeon).", "r²SCAN single point with force-theorem magnetic anisotropy, continued from the converged state, 2 runs (20 atoms, 64 k-points, spin-polarised): 1.9 min and 4.7 min (512-point k-mesh for the non-self-consistent bands) on 4 vCPUs (Intel Xeon).", "Together these used 33 vCPU-minutes."]}}